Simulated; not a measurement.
{"formula": "RbNaBiF6", "space_group": "P-31c", "property": "Bader charges", "method": {"name": "r²SCAN, with Bader's analysis of the density", "program": "our DFT code", "known_error": "In our tests on over 100 crystals, our DFT code's and VASP's mean charges of an element differed by 0.01 e in the median, and by about 0.3 e at most, in perchlorates, where our DFT code's match a calculation with all the electrons."}, "notes": ["A Bader charge is not an oxidation state: in a salt it's usually smaller, and in an alloy it also counts how the atoms share the space.", "Our own script averages the atoms' charges, and gives any maximum of the density on a bond between two like atoms of a non-metal or metalloid to those atoms.", "The values leave out spin–orbit coupling.", "The remaining notes are on the crystal's structure and ground state.", "r²SCAN can choose the wrong magnetic order, or give one to a crystal that really has none."], "caution": "The crystal's structure or ground state is in some doubt; see the notes after the results.", "values": {"mean_charges_e": {"Rb": 0.94, "Na": 0.91, "Bi": 2.53, "F": -0.73}, "mean_basin_volumes_Å3": {"Rb": 28.0, "Na": 8.3, "Bi": 15.0, "F": 18.8}}, "structure": {"cell": {"a": 5.962, "c": 11.751}, "sites": [["Rb", "2b", 0, 0, 0], ["Na", "2c", "1/3", "2/3", 0.25], ["Bi", "2d", "2/3", "1/3", 0.25], ["F", "12i", 0.0208, 0.384, 0.6493]], "relaxed_in": "r²SCAN", "starting_structure": "a calculated one from the Alexandria database"}, "ground_state": {"method": "r²SCAN", "program": "our DFT code", "energy_above_hull_meV_per_atom": 72, "magnetic_order": "ferromagnetic", "kind_of_order_is_decided_in_this_method": false}, "notes_on_the_results": {"notes": ["The basins leave out 9% of the cell, where the density is under 0.001 electrons per bohr³.", "The remaining notes are on the crystal's structure and ground state.", "The magnetic order is undecided, since a rougher run with opposed spins, which are slight within the atomic spheres, ended near or below parallel spins and wasn't followed up.", "In r²SCAN, a gap as narrow as this crystal's is often half the real one, or less.", "By the formula's charges, its Bi has a partly filled s shell, so in the real crystal those ions may split into two valences, and have no moments. In our tests the lowest forms of BaBiO₃, SrBiO₃ and BiO₂ had two Bi sites and no moments."]}, "run_times": {"this_property": ["Our DFT code, r²SCAN single point with Bader charges (18 atoms, 150 k-points, spin-polarised): 29 s on 16 vCPUs (Intel Xeon)."]}}